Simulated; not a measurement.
{"formula": "K4Nb6O17", "space_group": "Pnma", "property": "an insulator's band gap by Slater's half-occupation idea, a semilocal stand-in for GW", "method": {"name": "the DFT-1/2 method, starting from the crystal as relaxed in r²SCAN", "program": "VASP 6.6.1; Quantum ESPRESSO 7.5 for the free atoms' tabulated potentials", "run_in": "PBEsol-1/2", "in_general": "Ferreira, Marques and Teles's method (2008) adds to PBEsol the change in an atom's potential on losing half an electron, cut off to give the widest gap. It is self-consistent, without spin–orbit coupling. Against Tran and Blaha's measured gaps (2017), ours average 0.3 eV too wide for 32 semiconductors (at worst 1.0), and too narrow for five wide-gap oxides (0.5), seven wide-gap halides (1.0), and copper(I) oxide and halides (0.9). Quantum ESPRESSO's atomic code gives that change in the potential, and VASP the levels. Our own scripts trim the change, add it to the PAW data, choose the shells and radii, and find the band edges.", "caveats": ["Its base functional and its rule for d shells were kept here partly because the alternatives overshot measured gaps further, and this crystal may have been among those compared."]}, "structure": {"cell": {"a": 33.088, "b": 7.829, "c": 6.496}, "sites": [["K", "4c", 0.0192, 0.25, 0.2214], ["K", "4c", 0.084, 0.25, 0.6629], ["K", "4c", 0.2174, 0.25, 0.3479], ["K", "4c", 0.281, 0.25, 0.8466], ["Nb", "4c", 0.4051, 0.25, 0.3574], ["Nb", "4c", 0.4514, 0.25, 0.8143], ["Nb", "8d", 0.1259, 0.0069, 0.2341], ["Nb", "8d", 0.1748, 0.0025, 0.7907], ["O", "4c", 0.0036, 0.25, 0.6286], ["O", "4c", 0.1199, 0.25, 0.211], ["O", "4c", 0.1694, 0.25, 0.7727], ["O", "4c", 0.3424, 0.25, 0.2813], ["O", "4c", 0.3805, 0.25, 0.6946], ["O", "4c", 0.4296, 0.25, 0.1056], ["O", "4c", 0.4545, 0.25, 0.5107], ["O", "8d", 0.068, 0.5118, 0.3057], ["O", "8d", 0.1087, 0.5125, 0.9091], ["O", "8d", 0.1488, 0.0033, 0.4937], ["O", "8d", 0.1793, 0.5018, 0.0889], ["O", "8d", 0.2255, 0.5238, 0.707]], "relaxed_in": "r²SCAN", "starting_structure": "a measured one from the Crystallography Open Database"}, "values": {"band_gap_in_PBEsol-1/2_in_eV": 4.56, "excess_of_the_least_direct_gap_over_the_band_gap_in_PBEsol-1/2_in_eV": 0}, "notes_on_the_results": {"notes": ["Band gap in PBEsol-1/2, by VASP, on the structure that r²SCAN gave: 4.56 eV, direct, at Γ.", "In plain PBEsol, the valence top's projection on the atoms' orbitals is 98% O p. Half an electron was taken from O 2p.", "The radius was scanned on a coarser k-mesh, where plain PBEsol gives a gap of 2.86 eV. With O 2p's potential cut off at 1.24, 1.45 and 1.70 Å, the gap is 4.40, 4.56 and 4.24 eV, so 1.41 Å was taken, at the peak of a curve through those.", "With the correction, the projection is 97% O p at the valence top, and 92% Nb d at the conduction bottom.", "Band gap in r²SCAN itself, by our DFT code in the ground state: 3.31 eV, direct, at Γ."]}, "run_times": {"this_calculation": ["VASP, PBEsol-1/2 ground state and band-edge search, with the coarser runs that choose the correction (108 atoms, 12 k-points): 9.4 h on 60 vCPUs (AMD EPYC)."]}}